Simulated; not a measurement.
{"formula": "FeCoAl12", "space_group": "Amm2", "property": "vacancy", "of": {"defect": "Fe vacancy", "charge": 0}, "method": {"name": "r²SCAN supercell, relaxed in a fixed cell", "program": "dft", "known_error": "In 25 pure metals the vacancy's energy was 0.3 eV from the measured one on average and up to 1.1 eV off; no alloy or metallic compound was checked, and of magnetic compounds only two oxides, whose O vacancies were 0.3 and 0.9 eV too high."}, "notes": ["It is in a supercell of 56 atoms that repeats every 9.8 Å.", "In the compound the chemical potential of Fe is at most its element's, and wherever it is lower, the vacancy costs less by as much.", "The remaining notes are on the crystal's structure and ground state.", "r²SCAN puts the magnetic metals Cr, Fe and Co too low in energy beside many of their compounds, so one that has been made can seem unstable, most of all where that element is among its competing phases."], "values": {"formation_energy_with_its_atom_put_in_its_element_eV": 2.11, "the_same_with_no_atom_moved_eV": 2.3, "element_as": "ferromagnetic bcc Fe (space group Im-3m)", "change_of_net_moment_muB": 0.0}, "structure": {"cell": {"a": 8.677, "b": 7.371, "c": 6.412}, "sites": [["Fe", "2a", 0, 0, 0], ["Co", "2b", 0.5, 0, 0.0762], ["Al", "4c", 0.1515, 0, 0.6866], ["Al", "4c", 0.3481, 0, 0.392], ["Al", "4d", 0, 0.1808, 0.3318], ["Al", "4e", 0.5, 0.1816, 0.745], ["Al", "8f", 0.2499, 0.1779, 0.0378]], "relaxed_in": "r²SCAN", "starting_structure": "a guess, made by putting other elements into another crystal's structure, and relaxing or resizing it with learned potentials"}, "ground_state": {"method": "r²SCAN", "program": "dft", "energy_above_hull_meV_per_atom": 31, "magnetic_order": "none"}, "notes_on_the_results": {"notes": ["Relaxing moves the nearest atoms: 10 Al by 0.01 Å inwards on average.", "A learned potential (PET-OMat) gave DFT its first guess, and found no other low minimum by pushing the atoms around this vacancy."]}, "run_times": {"this_property": ["The learned potential PET-OMat, relaxations of a supercell with a vacancy (55 atoms, 1 defect position): 28 s on 16 vCPUs (AMD EPYC).", "r²SCAN relaxation in a fixed cell, 2 runs (3×3×3 k-mesh, 5 steps): 31 s (56 atoms) and 40 s (55 atoms) on 16 vCPUs.", "r²SCAN single point, 5 runs: from 16 s (14 atoms, 768 k-points) to 89 s (55 atoms, 192 k-points) on 16 vCPUs (Intel Xeon), summing to 3.6 min.", "r²SCAN single point (14 atoms, 108 k-points): 11 s on 4 vCPUs (Intel Xeon).", "Together these used 84 vCPU-minutes.", "Its runs, timed or not, include those on the perfect crystal, but not any shared ones behind its element's energy."]}}